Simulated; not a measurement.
{"material": "amorphous SiO₂/largely crystalline HfO₂ with an oxide layer of 75% Ac and 25% Mg", "family": "dipole layers between amorphous silica and largely crystalline hafnia", "design": {"dopant": "Mg", "codopant": "Ac", "share": 75}, "added_cations_1e14_per_cm2": {"Ac": 5.44, "Mg": 1.81}, "method": "Learned potentials made this structure. NEP89 quenched the two films, and PET-MAD relaxed them, and then, with every mass set to 25 u, melted the middle of the stack at 5000 K, held it at 3200 K for 4.5 ps, cooled it to 1400 K in 9 ps and then to 100 K, and relaxed it. r²SCAN at 500 eV (PAW, Γ point, dipole correction) then relaxed it for up to 12 steps, towards 0.12 eV/Å. Atoms tagged 0 stayed where the potentials put them, and those tagged 2 moved as one body. The undoped stacks' and crystalline oxides' values were calculated beforehand in the DFT code, with the same PAW files. A threshold shift is the vacuum step of a blank, which is the same stack with a layer of HfO₂, less this stack's.", "check_against_measurements": "This method missed its check: for six elements, differences between mean shifts were 0.32 V off, where 0.25 was allowed and predicting no change gives 0.44. That supports a large change's direction, and not its size. The other quantities are unchecked. No measured shift was compared for Ac.", "limits": "There is no silicon channel, gate metal or fixed charge, and the layer was put at the interface by hand. The potentials have no explicit long-range electrostatics. PET-MAD's energies favour large dipoles more than r²SCAN's do, so it probably exaggerates differences between layers. The slab's free faces can set its gap. The melt's height is fixed by an assumed volume for each oxide, which the added thickness mostly repeats.", "note": "This is one small glass. Its step scatters from glass to glass by 0.6 to 1.2 V, depending on the layer, so only the mean of many is a prediction. A state's shares are as the DFT code divides it among the atoms, and another division would give other shares.", "zero_of_the_shifts": "The blank only adds HfO₂ to HfO₂, which should shift nothing, yet its vacuum step lies 0.26 ± 0.05 V from that of the stack with no layer, for an unknown cause. So the zero of these shifts is unsure by about that much, and those from the blank were mostly more negative than the measured ones.", "threshold_shift_of_all_cells_V": {"mean": -0.437, "standard_error": 0.076, "cells": 127, "mean_from_the_stack_with_no_layer": -0.168}, "r2SCAN": {"vacuum_step_hafnia_less_silica_eV": -1.504, "slab_gap_eV": 3.997, "highest_filled_state_shares": {"Si": 0.03, "O": 0.94, "Hf": 0.0, "Ac": 0.03, "Mg": 0.0}, "lowest_empty_state_shares": {"Si": 0.0, "O": 0.39, "Hf": 0.61, "Ac": 0.0, "Mg": 0.0}, "threshold_shift_V": 0.543, "largest_force_left_eV_per_angstrom": 1.604, "dopants": {"Ac": {"effective_coordination_number": 5.35, "oxygen_bond_angstrom": 2.555, "share_of_its_oxygens_on_Si": 0.75, "share_of_its_oxygens_on_Hf": 0.46}, "Mg": {"effective_coordination_number": 4.22, "oxygen_bond_angstrom": 2.028, "share_of_its_oxygens_on_Si": 0.75, "share_of_its_oxygens_on_Hf": 0.25}}, "Si_O_Si_bridges": 37, "oxygens_on_one_Si": 22, "O_O_bonds": 0}, "structure_from_the_learned_potentials": {"cell_angstrom": [10.5, 10.5, 29.0], "elements": "Si O Si O O Si Si O Si O O O O Si O Si O O O O Si O Si O O Si Si Si O O O O Si O O Si O O O Si O O O Si O Si O O O O O O O Si Si O O O O O O O Si Si Si O Si O O Si O O Hf Hf Hf Hf Hf O O O Hf Hf O Hf Hf O O O O O O Hf O O O O O O Hf Hf O Hf O O O O O O Hf O O O Hf O Hf O Hf Hf O O O O O Hf O Hf O O O O O Hf Hf O Hf Hf O O O O O O O O Ac O O O Ac O O O O Ac O O O O Ac Ac Ac Mg Mg", "tags": "1111001010010000000001011110000101010010101000101011001100011111111100112221222221112211211212121111121211121212221211212212121212211221211121221111111111111111111", "positions_angstrom": [[7.147, 4.756, 8.875], [3.592, 1.536, 12.262], [10.197, 10.185, 11.72], [1.497, 1.257, 9.222], [0.617, 8.298, 5.519], [5.634, 7.336, 8.2], [4.629, 1.031, 11.15], [6.863, 6.361, 8.65], [3.683, 8.667, 10.387], [8.092, 10.269, 7.596], [0.619, 5.64, 5.655], [4.815, 7.841, 9.513], [3.835, 1.949, 5.029], [0.667, 4.243, 6.485], [4.625, 6.351, 7.374], [8.202, 0.136, 6.001], [4.425, 3.103, 7.27], [7.179, 9.641, 5.189], [0.771, 4.534, 8.084], [8.822, 2.155, 8.23], [4.677, 1.736, 8.109], [5.912, 4.17, 9.699], [8.435, 2.931, 6.863], [1.84, 8.478, 16.563], [8.154, 5.557, 12.266], [5.885, 0.875, 15.384], [8.666, 5.421, 15.992], [1.352, 7.004, 6.115], [7.817, 1.752, 5.878], [5.42, 7.312, 5.028], [9.778, 3.491, 6.163], [2.423, 9.258, 9.597], [3.579, 0.453, 5.672], [4.548, 9.886, 11.095], [2.006, 3.444, 6.052], [2.48, 7.526, 15.41], [9.753, 10.49, 5.521], [1.272, 7.04, 7.749], [4.054, 7.072, 15.611], [5.799, 8.831, 5.594], [8.687, 0.238, 12.383], [2.869, 7.014, 5.567], [7.503, 5.512, 14.81], [7.788, 0.97, 8.644], [6.238, 1.427, 8.433], [0.658, 9.84, 6.017], [8.48, 4.597, 9.818], [2.009, 0.063, 5.462], [0.247, 6.584, 10.073], [0.725, 9.852, 7.626], [7.986, 0.635, 10.161], [0.736, 0.798, 12.258], [3.978, 0.544, 7.25], [3.627, 3.347, 5.875], [8.813, 4.336, 11.384], [10.374, 9.918, 10.134], [5.976, 8.555, 7.187], [4.214, 4.76, 5.276], [7.401, 4.099, 7.386], [1.541, 6.236, 15.097], [7.572, 7.897, 13.615], [4.166, 1.739, 9.725], [7.274, 6.341, 13.399], [1.165, 5.912, 8.955], [7.719, 1.33, 11.584], [4.583, 10.493, 15.845], [1.144, 10.219, 9.123], [2.42, 5.291, 9.861], [4.566, 9.791, 5.111], [4.319, 6.324, 5.771], [10.378, 4.33, 11.734], [3.316, 7.62, 11.562], [6.811, 4.426, 22.441], [9.398, 2.673, 23.539], [4.148, 9.676, 23.532], [10.203, 8.645, 16.673], [9.4, 9.673, 23.537], [8.251, 0.927, 23.965], [5.402, 6.174, 21.956], [2.68, 6.175, 22.152], [1.564, 4.426, 22.443], [5.187, 6.348, 19.829], [9.962, 4.524, 15.678], [0.402, 2.786, 19.65], [9.397, 6.172, 23.538], [5.442, 4.429, 23.916], [1.287, 7.972, 20.337], [9.633, 4.644, 19.476], [0.191, 7.928, 23.905], [6.656, 7.866, 20.344], [6.297, 6.572, 18.146], [1.564, 7.927, 22.435], [2.997, 4.061, 12.688], [8.25, 4.426, 23.967], [9.649, 7.61, 18.986], [0.191, 4.422, 23.913], [1.388, 5.846, 17.943], [1.21, 2.882, 17.804], [3.39, 2.616, 14.092], [1.288, 4.568, 16.502], [3.958, 0.979, 19.325], [6.813, 7.921, 22.437], [6.625, 4.415, 20.324], [2.677, 2.678, 22.155], [6.408, 0.964, 20.278], [10.129, 9.663, 15.034], [6.547, 10.457, 14.196], [0.153, 2.668, 21.957], [5.05, 2.677, 19.839], [7.932, 6.172, 22.145], [5.242, 2.343, 14.847], [5.398, 2.684, 21.956], [6.814, 0.926, 22.437], [2.677, 9.677, 22.144], [0.017, 9.561, 19.854], [5.44, 0.928, 23.904], [7.517, 0.674, 18.338], [4.965, 9.757, 19.93], [8.251, 7.919, 23.965], [8.964, 2.141, 18.958], [7.926, 2.678, 22.15], [3.001, 7.93, 23.962], [1.046, 0.922, 20.222], [4.148, 2.678, 23.542], [4.084, 7.972, 19.678], [1.562, 0.926, 22.438], [8.356, 9.409, 17.15], [3.001, 0.924, 23.963], [7.746, 4.6, 17.07], [0.15, 9.677, 21.952], [5.442, 7.926, 23.908], [7.689, 8.1, 18.554], [7.922, 3.868, 18.9], [3.0, 4.429, 23.972], [4.149, 6.177, 23.541], [0.541, 6.165, 19.712], [5.4, 9.672, 21.949], [2.471, 8.542, 14.087], [8.581, 9.881, 19.592], [1.495, 4.38, 20.342], [0.156, 6.171, 21.958], [0.457, 10.044, 17.969], [0.191, 0.921, 23.911], [7.924, 9.673, 22.155], [4.934, 8.646, 13.79], [3.059, 3.884, 15.72], [6.112, 1.365, 11.73], [6.318, 2.619, 18.352], [2.532, 0.537, 17.155], [10.464, 8.83, 12.53], [7.051, 1.162, 16.443], [2.147, 1.265, 14.823], [9.04, 6.907, 16.487], [4.468, 5.299, 11.109], [6.139, 9.608, 18.374], [8.244, 2.837, 11.788], [5.69, 6.258, 13.047], [4.42, 4.544, 19.002], [5.189, 4.949, 16.524], [0.943, 6.685, 12.263], [1.546, 2.776, 10.896], [8.37, 9.627, 14.096], [1.213, 10.181, 13.936]]}, "structure_after_r2SCAN": {"cell_angstrom": [10.5, 10.5, 29.0], "elements": "Si O Si O O Si Si O Si O O O O Si O Si O O O O Si O Si O O Si Si Si O O O O Si O O Si O O O Si O O O Si O Si O O O O O O O Si Si O O O O O O O Si Si Si O Si O O Si O O Hf Hf Hf Hf Hf O O O Hf Hf O Hf Hf O O O O O O Hf O O O O O O Hf Hf O Hf O O O O O O Hf O O O Hf O Hf O Hf Hf O O O O O Hf O Hf O O O O O Hf Hf O Hf Hf O O O O O O O O Ac O O O Ac O O O O Ac O O O O Ac Ac Ac Mg Mg", "tags": "1111001010010000000001011110000101010010101000101011001100011111111100112221222221112211211212121111121211121212221211212212121212211221211121221111111111111111111", "positions_angstrom": [[7.073, 4.744, 8.853], [3.435, 1.468, 12.248], [9.928, 10.13, 11.645], [1.426, 1.18, 9.391], [0.617, 8.298, 5.519], [5.634, 7.336, 8.2], [4.468, 1.06, 11.09], [6.863, 6.361, 8.65], [3.638, 8.638, 10.358], [8.092, 10.269, 7.596], [0.619, 5.64, 5.655], [4.778, 7.85, 9.478], [3.835, 1.949, 5.029], [0.667, 4.243, 6.485], [4.625, 6.351, 7.374], [8.202, 0.136, 6.001], [4.425, 3.103, 7.27], [7.179, 9.641, 5.189], [0.771, 4.534, 8.084], [8.822, 2.155, 8.23], [4.677, 1.736, 8.109], [5.797, 4.19, 9.63], [8.435, 2.931, 6.863], [1.496, 8.725, 16.44], [7.319, 5.587, 11.804], [5.692, 1.387, 15.11], [8.735, 5.526, 15.659], [1.352, 7.004, 6.115], [7.817, 1.752, 5.878], [5.42, 7.312, 5.028], [9.778, 3.491, 6.163], [2.294, 9.139, 9.645], [3.579, 0.453, 5.672], [4.454, 9.922, 10.988], [2.006, 3.444, 6.052], [2.274, 7.815, 15.352], [9.753, 10.49, 5.521], [1.272, 7.04, 7.749], [3.877, 7.535, 15.606], [5.799, 8.831, 5.594], [8.436, 0.196, 12.372], [2.869, 7.014, 5.567], [7.766, 5.511, 14.354], [7.788, 0.97, 8.644], [6.238, 1.427, 8.433], [0.658, 9.84, 6.017], [8.414, 4.474, 9.76], [2.009, 0.063, 5.462], [0.108, 6.556, 10.011], [0.725, 9.852, 7.626], [7.994, 0.726, 10.174], [0.424, 0.808, 12.135], [3.978, 0.544, 7.25], [3.627, 3.347, 5.875], [8.478, 4.417, 11.38], [10.214, 9.81, 10.072], [5.976, 8.555, 7.187], [4.214, 4.76, 5.276], [7.401, 4.099, 7.386], [1.608, 6.349, 15.038], [7.158, 7.99, 13.312], [4.087, 1.776, 9.672], [6.962, 6.4, 13.218], [1.107, 5.926, 8.953], [7.561, 1.362, 11.588], [4.159, 11.347, 15.392], [1.051, 10.159, 9.168], [2.346, 5.368, 9.915], [4.566, 9.791, 5.111], [4.319, 6.324, 5.771], [9.95, 4.642, 11.987], [3.395, 7.639, 11.604], [6.212, 4.934, 22.26], [8.8, 3.18, 23.358], [3.549, 10.183, 23.351], [9.862, 8.833, 16.515], [8.802, 10.18, 23.356], [7.653, 1.434, 23.784], [4.803, 6.681, 21.775], [2.082, 6.682, 21.971], [0.966, 4.934, 22.262], [4.643, 6.712, 19.629], [9.932, 4.425, 15.621], [-0.188, 3.296, 19.501], [8.799, 6.679, 23.358], [4.843, 4.936, 23.735], [0.69, 8.468, 20.15], [9.076, 5.151, 19.4], [-0.407, 8.435, 23.724], [6.04, 8.471, 20.167], [6.008, 6.767, 18.103], [0.966, 8.434, 22.254], [2.748, 4.003, 12.657], [7.652, 4.934, 23.786], [9.118, 7.983, 18.638], [-0.408, 4.929, 23.732], [0.922, 6.181, 17.815], [0.849, 3.227, 17.798], [3.209, 2.593, 14.064], [1.194, 4.823, 16.423], [3.498, 1.405, 19.151], [6.215, 8.428, 22.256], [6.088, 4.933, 20.173], [2.079, 3.185, 21.974], [5.912, 1.479, 20.113], [9.835, 9.914, 14.924], [6.342, 10.718, 14.167], [-0.446, 3.176, 21.776], [4.486, 3.169, 19.666], [7.333, 6.679, 21.964], [5.283, 2.87, 14.436], [4.8, 3.191, 21.775], [6.216, 1.433, 22.256], [2.079, 10.184, 21.963], [-0.489, 10.079, 19.638], [4.842, 1.435, 23.723], [6.939, 1.309, 18.257], [4.505, 10.105, 19.709], [7.653, 8.426, 23.784], [8.385, 2.764, 18.794], [7.328, 3.185, 21.97], [2.402, 8.437, 23.781], [0.451, 1.404, 20.059], [3.55, 3.185, 23.361], [3.57, 8.393, 19.386], [0.963, 1.433, 22.257], [7.781, 9.237, 16.593], [2.402, 1.432, 23.782], [7.585, 5.114, 16.777], [-0.449, 10.184, 21.771], [4.843, 8.434, 23.727], [7.165, 8.57, 18.326], [7.362, 4.549, 18.652], [2.402, 4.936, 23.792], [3.551, 6.684, 23.36], [0.02, 6.627, 19.494], [4.802, 10.179, 21.768], [2.215, 8.75, 13.977], [8.088, 10.368, 19.18], [0.917, 4.865, 20.201], [-0.442, 6.678, 21.777], [-0.006, 10.396, 17.773], [-0.407, 1.428, 23.73], [7.325, 10.18, 21.974], [4.679, 8.923, 13.655], [2.943, 3.879, 15.756], [5.96, 1.393, 11.625], [5.789, 3.213, 18.156], [1.997, 1.033, 17.026], [10.193, 8.796, 12.48], [6.716, 1.591, 16.336], [1.685, 1.502, 14.679], [9.362, 6.994, 15.782], [4.401, 5.236, 11.183], [5.681, 10.125, 18.127], [8.063, 2.872, 11.839], [5.326, 6.124, 13.541], [3.733, 4.967, 19.134], [5.066, 5.273, 15.811], [0.886, 6.759, 12.208], [1.18, 2.863, 10.935], [8.052, 9.68, 14.122], [0.916, 10.337, 13.847]]}, "run_times": ["melt and quench of 2 cells with the learned potential PET-MAD, 64 runs (163 atoms): 2,132 to 4,833 s each on 4 vCPUs (AMD EPYC, Intel Xeon).", "r²SCAN relaxation, 127 runs (163 atoms): 269 to 2,180 s each on 16 vCPUs (AMD EPYC, Intel Xeon).", "HSE06 single point, 4 runs (163 atoms): 701 to 1,604 s each on 16 vCPUs (AMD EPYC, Intel Xeon)."]}